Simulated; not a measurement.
{"formula": "MgAg5Ga6", "space_group": "C2/m", "property": "Bader charges", "method": {"name": "r²SCAN, with Bader's analysis of the density", "program": "our DFT code", "known_error": "In our tests on over 100 crystals, our DFT code's and VASP's mean charges of an element differed by 0.01 e in the median, and by about 0.3 e at most, in perchlorates, where our DFT code's match a calculation with all the electrons."}, "notes": ["Sites are numbered by element in the order of the structure's list, and are given only where an element's atoms differ by 0.05 e or more.", "A Bader charge is not an oxidation state: in a salt it's usually smaller, and in an alloy it also counts how the atoms share the space.", "Our own script averages the atoms' charges, and gives any maximum of the density on a bond between two like atoms of a non-metal or metalloid to those atoms.", "Electrons between the atoms, as in an electride, count as an atom's unless the density has a maximum there."], "values": {"mean_charges_e": {"Mg": 1.57, "Ag": -0.26, "Ga": -0.05}, "charges_of_unlike_sites_e": {"Ag1": -0.16, "Ag2": -0.41, "Ag3": -0.15, "Ga1": -0.15, "Ga2": 0.0}, "mean_basin_volumes_Å3": {"Mg": 6.2, "Ag": 19.0, "Ga": 17.9}}, "structure": {"cell": {"a": 4.191, "b": 11.818, "c": 8.566, "beta": 99.75}, "sites": [["Mg", "2a", 0, 0, 0], ["Ag", "2c", 0, 0, 0.5], ["Ag", "4g", 0, 0.333, 0], ["Ag", "4h", 0, 0.3323, 0.5], ["Ga", "4i", 0.4889, 0, 0.7483], ["Ga", "8j", 0.0034, 0.1674, 0.7465]], "relaxed_in": "r²SCAN", "starting_structure": "a calculated one from the Alexandria database"}, "ground_state": {"method": "r²SCAN", "program": "our DFT code", "energy_above_hull_meV_per_atom": 73, "magnetic_order": "none"}, "notes_on_the_results": {"notes": ["The remaining notes are on the crystal's structure and ground state.", "Another structure of this formula, one from Alexandria in space group C2/m too but with its atoms arranged differently, lies 8 meV per atom below the crystal."]}, "run_times": {"this_property": ["Our DFT code, r²SCAN single point with Bader charges (12 atoms, 432 k-points): 21 s on 16 vCPUs (Intel Xeon)."]}}